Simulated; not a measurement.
{"title": "C₂H₄(g) → C₂H₄*, at a bare C atom at a step's edge on otherwise H-covered 4H-SiC(0001) with bilayer steps", "sort": "addition to dangling bonds", "process": "epitaxy on 4H-SiC from the vapour, or its doping, pretreatment or contamination", "equation": "C₂H₄(g) → C₂H₄*", "surface": "H-covered 4H-SiC(0001) with bilayer steps: the face that ends in Si, with a strip of the top bilayer, four zigzag chains wide, that runs along ⟨11-20⟩ and repeats every eight. The slab is two atomic layers thinner between the strips. The site is at the edge that ends in atoms with one dangling bond each. At the other edge, a top atom of Si is bonded to the lower terrace, and one of C bears two H. The terraces are far narrower than an off-axis wafer's, and only one of the polytype's two sorts of bilayer is on top. Each dangling bond bears H, except at the reacting site. The site is two neighbouring atoms of a step's edge (C and C), of which the first bears nothing and the second H. The step takes place at the first of those two atoms. What it costs to uncover a site isn't counted. In the equation, * marks a group on the surface.", "molecules": ["ethylene"], "series": [{"series": "addition to dangling bonds, as the face changes (reaction: C₂H₄(g) → C₂H₄*; crystal: 4H-SiC; cover of the other sites: H; other atom's group: H)", "what_changes": "the face", "here": "(0001) with bilayer steps, at a bare C atom at a step's edge"}, {"series": "addition to dangling bonds, as the reaction changes (crystal: 4H-SiC; face: (0001) with bilayer steps; cover of the other sites: H; other atom's group: H; at a bare C atom at a step's edge)", "what_changes": "the reaction", "here": "C₂H₄(g) → C₂H₄*"}], "method": {"slab": "The slab has 6 atomic layers, and was built at the bulk's r²SCAN+rVV10 lattice constants. Its lowest two layers are held, as is the underside's ending of H. The top's reconstruction and cover were chosen, and weren't tested against others. For this record DFT relaxed all but the 96 held atoms of the slab's 223 (Si₈₀C₈₀H₆₃), in a periodic cell of 12.30 by 21.30 Å at 90° (2.62 nm²) that is 22.5 Å high.", "dft": "Plane-wave PAW DFT in our DFT code, with a cutoff of 510 eV (around which the plane waves fade out), the single k-point (0.25, 0.25), Gaussian smearing of 0.02 eV and a dipole correction. Each gas is one molecule in a box, at the same cutoff. Structures were converged on r²SCAN+rVV10's own forces, to 0.03 eV/Å unless a doubt says otherwise, by our optimiser, in which a learned potential only chooses the next point. Each energy is then a single point with a search for lower electronic states, magnetic ones included. The values in HSE06-D3(BJ), rev-vdW-DF2, RPBE and ωB97M-V are such single points on r²SCAN+rVV10's structures, and not those methods' own minima or saddles. RPBE has no dispersion term, so can put a state that dispersion binds, as it does a large adsorbed molecule, far too high.", "search": "Paths were searched with the potential PET-MAD (PET-MAD-S 1.6, learned from r²SCAN without spin), with D3(BJ) added. From 1 choice of reacting atoms it relaxed 101 poses with the bonds half made, tried to climb from 7 of them to saddles, and drove the bonds from 10 other starts, and found 12 paths, repeats included. 2 of the lowest paths were then tried in DFT. The record gives one that runs downhill from the gas if there is one, and otherwise the lowest, preferring those without side reactions. Each saddle has a negative curvature in DFT, and was followed down on both sides. A lower path, or another reaction altogether, may exist. Any barrier between the gas and the path's start wasn't searched for in DFT.", "clusters": "A value “on a cluster” is the slab's in ωB97M-V, plus the named method's less ωB97M-V's on C3H13Si3, which is cut from each structure around the reacting atoms, with H on its 7 cut bonds. A gas is its own cluster. Those runs are our DFT code's, all-electron and scalar-relativistic, with the functionals in x2c-TZVPPall with added diffuse functions, and with no counterpoise correction. CCSD(T) is on restricted Hartree–Fock orbitals, with a frozen core and frozen natural orbitals, in x2c-TZVPPall, and MP2 adds the step to x2c-QZVPPall with diffuse functions, without extrapolating. Whatever the cluster leaves out, such as most of a molecule's binding by dispersion, stays the hybrid's. As a test of the cut, the change from r²SCAN+rVV10 to ωB97M-V in the barrier differs by 0.03 eV between cluster and slab, or 9% of that value.", "zero_point_terms": "They are harmonic, from the vibrations of 12 atoms at and around the reacting bonds, with all the others held. Each is for r²SCAN+rVV10's own states, and needn't suit a method whose value is between others.", "warnings": "The optimiser's points go through the program's interface for dynamics, which can warn of a trajectory's energy whenever the search jumps to an unrelated structure. A real change of electronic state at a given structure shows against its single point, and is then listed as a doubt."}, "known_errors": ["This sort of step missed our check against measurements. Against the measured activation energy of acetylene's sticking on Si(001), with zero-point terms added and the lowest of our mechanisms, r²SCAN+rVV10 was 0.50 eV too low (311% of its size). On the same structures the error was 0.48 eV (302%) in HSE06-D3(BJ), 0.41 eV (255%) in rev-vdW-DF2, 0.01 eV (6%) in RPBE. An apparent activation energy of sticking is only a rough measure of the saddle's energy from the gas.", "In 94 random steps of this kind, a second search with two to four times the tries found a path more than 0.1 eV lower, or one with no barrier, in 6, where barriers averaged 1.0 eV. Six slower ones hadn't ended, and neither search can find a mechanism that wasn't among its routes.", "On our structures, mostly of non-metals, VASP's single points repeated 133 of r²SCAN+rVV10's barriers to 0.008 eV on average (1% of their mean size), and 159 reaction energies to 0.012 eV (1%). A finer k-mesh moved such values by under 0.01 eV on average (under 1%), and by 0.17 eV at most.", "Energies are electronic ones, extrapolated to no smearing, with no zero-point, thermal or entropy terms and no spin–orbit coupling. They hold for this slab and coverage, and the slab's size wasn't varied for this case."], "reacting_bonds": {"site_and_mechanism": "one C atom bonds to the bare site", "bonds_to_form": ["C224–C30"]}, "outcome": "One saddle was found on the path.", "values": [{"quantity": "barrier", "definition": "The energy of the saddle less that of the adsorbed complex. The path itself starts 0.03 eV above the latter, and no barrier between those two was calculated.", "eV": {"r²SCAN+rVV10": 0.33, "CCSD(T) on a cluster": 0.44, "HSE06-D3(BJ)": 0.34, "rev-vdW-DF2": 0.33, "RPBE": 0.59, "ωB97M-V": 0.47}, "agreement": "The slab's 4 methods with dispersion span 0.14 eV, or 42% of r²SCAN+rVV10's value.", "zero_point_term_to_add_eV": {"r²SCAN+rVV10": 0.0}}, {"quantity": "saddle's energy from the gas", "definition": "The energy of the saddle less that of the reactants apart. It's negative where the saddle lies below the gas's level.", "eV": {"r²SCAN+rVV10": 0.08, "CCSD(T) on a cluster": 0.16, "HSE06-D3(BJ)": 0.03, "rev-vdW-DF2": 0.09, "RPBE": 0.72, "ωB97M-V": 0.18}, "agreement": "The slab's 4 methods with dispersion agree on the sign, and span 0.15 eV. RPBE, without dispersion, has the same sign as r²SCAN+rVV10.", "zero_point_term_to_add_eV": {"r²SCAN+rVV10": 0.04}}, {"quantity": "reverse barrier", "definition": "The energy of the saddle less that of the path's end.", "eV": {"r²SCAN+rVV10": 0.61, "CCSD(T) on a cluster": 0.67, "HSE06-D3(BJ)": 0.71, "rev-vdW-DF2": 0.5, "RPBE": 0.43, "ωB97M-V": 0.73}, "agreement": "The slab's 4 methods with dispersion span 0.23 eV, or 38% of r²SCAN+rVV10's value.", "zero_point_term_to_add_eV": {"r²SCAN+rVV10": -0.03}}, {"quantity": "largest rise", "definition": "Each method's own largest rise from one state to a later one, between the reactants and the products, among the states that it calculated. In r²SCAN+rVV10 it's from the adsorbed complex to the saddle.", "eV": {"r²SCAN+rVV10": 0.33, "CCSD(T) on a cluster": 0.44, "HSE06-D3(BJ)": 0.34, "rev-vdW-DF2": 0.33, "RPBE": 0.72, "ωB97M-V": 0.47}, "agreement": "The slab's 4 methods with dispersion span 0.14 eV, or 42% of r²SCAN+rVV10's value.", "zero_point_term_to_add_eV": {"r²SCAN+rVV10": 0.0}}, {"quantity": "adsorption energy", "definition": "The energy of the adsorbed complex less that of the reactants apart. It's negative where the gas binds, before it reacts. Only places near the reacting sites were searched.", "eV": {"r²SCAN+rVV10": -0.25, "CCSD(T) on a cluster": -0.29, "HSE06-D3(BJ)": -0.31, "rev-vdW-DF2": -0.24, "RPBE": 0.13, "ωB97M-V": -0.3}, "agreement": "The slab's 4 methods with dispersion agree on the sign, and span 0.07 eV, or 28% of r²SCAN+rVV10's value. RPBE, without dispersion, has the opposite sign to r²SCAN+rVV10.", "zero_point_term_to_add_eV": {"r²SCAN+rVV10": 0.03}}, {"quantity": "reaction energy", "definition": "The energy of the path's end less that of the reactants apart. It's negative where the step releases energy. The product is the minimum in which this path ends, and may not be the lowest.", "eV": {"r²SCAN+rVV10": -0.53, "CCSD(T) on a cluster": -0.51, "HSE06-D3(BJ)": -0.68, "rev-vdW-DF2": -0.41, "RPBE": 0.3, "ωB97M-V": -0.56}, "agreement": "The slab's 4 methods with dispersion agree on the sign, and span 0.27 eV, or 51% of r²SCAN+rVV10's value. RPBE, without dispersion, has the opposite sign to r²SCAN+rVV10.", "zero_point_term_to_add_eV": {"r²SCAN+rVV10": 0.07}}], "rate_constants": {"about": "log₁₀ of rates in s⁻¹ over one saddle at one site, by harmonic transition-state theory. Each takes its method's energies, and r²SCAN+rVV10's quantum vibrations of the atoms that the zero-point terms cover, with those under 50 cm⁻¹ raised to that. The spread is that of the methods with dispersion. It isn't the whole error, since tunnelling, other paths, anharmonic motion and the other atoms' entropy are left out. None is given where a barrier is too low for the theory, or from a molecule that the method binds by under 3kT. They haven't been checked against measurements, and aren't rates of growth or etching.", "tables": [{"of": "From the gas over the saddle. It's for a free site and an ideal gas at 1 Torr, and holds while adsorbed molecules mostly desorb again. None is given where they would mostly fill the site.", "rates": [{"celsius": 1100, "log10_per_second": {"r²SCAN+rVV10": 1.8, "CCSD(T) on a cluster": 1.6, "HSE06-D3(BJ)": 2.0, "rev-vdW-DF2": 1.8, "RPBE": -0.5, "ωB97M-V": 1.5}, "spread_in_decades": 0.5}, {"celsius": 1350, "log10_per_second": {"r²SCAN+rVV10": 2.0, "CCSD(T) on a cluster": 1.8, "HSE06-D3(BJ)": 2.2, "rev-vdW-DF2": 2.0, "RPBE": 0.0, "ωB97M-V": 1.7}, "spread_in_decades": 0.5}, {"celsius": 1600, "log10_per_second": {"r²SCAN+rVV10": 2.2, "CCSD(T) on a cluster": 2.0, "HSE06-D3(BJ)": 2.3, "rev-vdW-DF2": 2.1, "RPBE": 0.4, "ωB97M-V": 1.9}, "spread_in_decades": 0.4}]}, {"of": "Backwards from the path's end over the saddle.", "rates": [{"celsius": 1100, "log10_per_second": {"r²SCAN+rVV10": 11.1, "CCSD(T) on a cluster": 10.9, "HSE06-D3(BJ)": 10.7, "rev-vdW-DF2": 11.5, "RPBE": 11.7, "ωB97M-V": 10.6}, "spread_in_decades": 0.9}, {"celsius": 1350, "log10_per_second": {"r²SCAN+rVV10": 11.4, "CCSD(T) on a cluster": 11.2, "HSE06-D3(BJ)": 11.1, "rev-vdW-DF2": 11.8, "RPBE": 12.0, "ωB97M-V": 11.0}, "spread_in_decades": 0.8}, {"celsius": 1600, "log10_per_second": {"r²SCAN+rVV10": 11.7, "CCSD(T) on a cluster": 11.5, "HSE06-D3(BJ)": 11.4, "rev-vdW-DF2": 12.0, "RPBE": 12.2, "ωB97M-V": 11.3}, "spread_in_decades": 0.7}]}]}, "states": {"about": "All of these are r²SCAN+rVV10's, unless a key names another method. An atom's number is its place in the cell, and a bonded neighbour is any atom within about 1.3 times the sum of the covalent radii, which at a saddle can be a mere contact. Energies count from the surface before the step, with any arriving gas far away. An imaginary wavenumber is from DFT's curvature along a direction that the optimiser's model gave, so its size is a lower limit. Stiff vibrations are the harmonic ones above 1300 cm⁻¹, of the atoms around the reacting bonds alone. Bader's charges are left out where their basins were doubtful, and on a slab with covalent bonds between like atoms, where their signs can mislead. Löwdin's are on another scale, and are too positive by the electrons that their orbitals miss, as their mean shows. Atoms' moments are Hirshfeld's. A slab's gap and edges are those of the whole thin slab at its k-points, surface states and underside included, so they aren't the material's own. Those points omit Γ, so they can overstate even the slab's gap, and serve only to compare states. Where a molecule has no bound empty level, its LUMO is a state of its box. The dipole is the whole cell's, and is positive where its positive end is on top.", "in_order": [{"state": "the surface before the step", "is": "a minimum", "stiff_vibrations_per_cm": [2177, 2184], "bonded_neighbours_Å": {"C30": "Si15 1.85, Si14 1.85, Si46 1.85"}, "loewdin_charges_e": {"C30": -0.78, "mean of all atoms": 0.04}, "moments_muB": {"cell": 1.0, "C30": 0.61}, "gap_eV": {"r²SCAN+rVV10": 1.69, "HSE06-D3(BJ)": 2.38}, "band_edges_from_the_vacuum_eV": {"r²SCAN+rVV10": {"highest_filled": -5.94, "lowest_empty": -4.25}, "HSE06-D3(BJ)": {"highest_filled": -6.32, "lowest_empty": -3.94}}, "dipole_e_Å": -2.4}, {"state": "the arriving gas", "is": "a molecule of C₂H₄", "stiff_vibrations_per_cm": [1384, 1472, 1683, 3119, 3139, 3196, 3226], "bonded_neighbours_Å": {"C224": "H226 1.08, H227 1.08, C225 1.32"}, "loewdin_charges_e": {"C224": -0.29, "mean of all atoms": 0.04}, "homo_lumo_gap_eV": {"r²SCAN+rVV10": 6.24, "HSE06-D3(BJ)": 7.1}}, {"state": "the adsorbed complex", "is": "a minimum off the path, the lowest that was found with the gas whole, which may lie at another site", "energy_eV": -0.25, "lengths_Å": {"C224–Si14": 3.59, "C225–H209": 2.8}, "bonded_neighbours_Å": {"Si14": "H206 1.49, C30 1.85, C29 1.87, C26 1.90", "H209": "C29 1.10", "C224": "H227 1.08, H226 1.08, C225 1.33", "C225": "H229 1.08, H228 1.08, C224 1.33"}, "loewdin_charges_e": {"Si14": 0.98, "H209": 0.21, "C224": -0.28, "C225": -0.29, "mean of all atoms": 0.04}, "moments_muB": {"cell": 1.0, "C30": 0.6}, "gap_eV": {"r²SCAN+rVV10": 1.72, "HSE06-D3(BJ)": 2.42}, "dipole_e_Å": -2.37}, {"state": "the path's start", "is": "a minimum", "energy_eV": -0.22, "lengths_Å": {"C224–C30": 3.63}}, {"state": "the saddle", "is": "a saddle", "energy_eV": 0.08, "lengths_Å": {"C224–C30": 2.25}, "imaginary_wavenumber_per_cm": 333, "stiff_vibrations_per_cm": [1454, 1534, 2167, 2181, 3135, 3141, 3220, 3251], "bonded_neighbours_Å": {"C30": "Si14 1.85, Si15 1.85, Si46 1.88", "C224": "H227 1.08, H226 1.08, C225 1.37"}, "loewdin_charges_e": {"C30": -0.79, "C224": -0.25, "mean of all atoms": 0.04}, "moments_muB": {"cell": 1.0, "C30": 0.4, "C225": 0.39}, "gap_eV": {"r²SCAN+rVV10": 1.85, "HSE06-D3(BJ)": 2.38}, "dipole_e_Å": -2.27}, {"state": "the path's end", "is": "a minimum", "energy_eV": -0.53, "lengths_Å": {"C224–C30": 1.6}, "bonded_neighbours_Å": {"C30": "C224 1.60, Si14 1.88, Si15 1.88, Si46 1.92", "C224": "H227 1.08, H226 1.10, C225 1.48, C30 1.60"}, "loewdin_charges_e": {"C30": -0.74, "C224": -0.24, "mean of all atoms": 0.04}, "moments_muB": {"cell": 1.0, "C225": 0.69}, "gap_eV": {"r²SCAN+rVV10": 2.89, "HSE06-D3(BJ)": 3.55}, "dipole_e_Å": -2.33}]}, "structures": {"about": "Positions in Å of the reacting groups and the atoms that hold them, with the vacuum along +z. The slab is periodic in its plane, so two bonded atoms may be printed a cell apart. The minima and saddles are r²SCAN+rVV10's.", "the path's start": "Si14 3.07 8.78 12.76; Si15 6.16 8.78 12.76; C30 4.61 9.50 12.06; Si46 4.61 9.75 10.23; C224 4.36 12.31 14.33; C225 5.32 11.62 14.92; H226 3.31 12.12 14.55; H227 4.57 13.10 13.61; H228 6.37 11.82 14.71; H229 5.11 10.84 15.64", "the saddle": "Si14 3.07 8.75 12.76; Si15 6.15 8.75 12.76; C30 4.61 9.57 12.14; Si46 4.61 9.77 10.27; C224 4.47 11.31 13.57; C225 5.23 11.07 14.69; H226 3.40 11.22 13.64; H227 4.83 12.00 12.82; H228 6.27 11.35 14.73; H229 4.83 10.54 15.54", "the path's end": "Si14 3.07 8.72 12.76; Si15 6.15 8.73 12.76; C30 4.61 9.65 12.22; Si46 4.61 9.76 10.30; C224 4.51 11.00 13.08; C225 5.26 11.01 14.36; H226 3.45 11.19 13.30; H227 4.83 11.85 12.49; H228 6.24 11.46 14.43; H229 4.85 10.55 15.25"}, "run_times": ["relaxations with the learned potential PET-MAD and D3(BJ) (223 atoms): 38 s on 8 vCPUs (AMD EPYC).", "search for the step's paths with the learned potential PET-MAD and D3(BJ) (229 atoms): 2,106 s on 16 vCPUs (Intel Xeon).", "r²SCAN+rVV10 relaxation in our DFT code, with the learned potential PET-MAD choosing the steps, 4 runs (223 to 229 atoms): 204 to 377 s each on 16 vCPUs (AMD EPYC).", "r²SCAN+rVV10 single point in our DFT code, with a search for lower electronic states, 7 runs (223 to 229 atoms): 138 to 239 s each on 16 vCPUs (AMD EPYC).", "r²SCAN+rVV10 relaxation of a molecule in our DFT code, with the learned potential PET-MAD choosing the steps (6 atoms): 15 s on 8 vCPUs (AMD EPYC).", "r²SCAN+rVV10 single point of a molecule in our DFT code, with a search for lower electronic states (6 atoms): 28 s on 8 vCPUs (AMD EPYC).", "r²SCAN+rVV10 search for saddles and their ends in our DFT code, with the learned potential PET-MAD choosing the steps (229 atoms): 2,190 s on 16 vCPUs (AMD EPYC).", "rev-vdW-DF2 single point of a molecule in our DFT code, with a search for lower electronic states (6 atoms): 9 s on 8 vCPUs (AMD EPYC).", "RPBE single point of a molecule in our DFT code, with a search for lower electronic states (6 atoms): 5 s on 8 vCPUs (AMD EPYC).", "HSE06-D3(BJ) single point of a molecule in our DFT code, with a search for lower electronic states (6 atoms): 13 s on 8 vCPUs (AMD EPYC).", "ωB97M-V single point of a molecule in our DFT code, with a search for lower electronic states (6 atoms): 30 s on 8 vCPUs (AMD EPYC).", "rev-vdW-DF2 single point in our DFT code, with a search for lower electronic states (223 atoms): 140 s on 16 vCPUs (AMD EPYC).", "RPBE single point in our DFT code, with a search for lower electronic states (223 atoms): 103 s on 16 vCPUs (AMD EPYC).", "HSE06-D3(BJ) single point in our DFT code, with a search for lower electronic states (223 atoms): 28 s on one H200.", "ωB97M-V single point in our DFT code, with a search for lower electronic states (223 atoms): 93 s on one H200.", "rev-vdW-DF2 single points on 3 structures in our DFT code, with a search for lower electronic states (229 atoms): 388 s on 16 vCPUs (AMD EPYC).", "RPBE single points on 3 structures in our DFT code, with a search for lower electronic states (229 atoms): 293 s on 16 vCPUs (AMD EPYC).", "HSE06-D3(BJ) single points on 3 structures in our DFT code, with a search for lower electronic states (229 atoms): 92 s on one H200.", "ωB97M-V single points on 3 structures in our DFT code, with a search for lower electronic states (229 atoms): 246 s on one H200.", "r²SCAN+rVV10 force constants by finite differences in our DFT code, 4 runs (223 to 229 atoms): 956 to 2,231 s each on 16 vCPUs (AMD EPYC).", "r²SCAN+rVV10 force constants by finite differences in our DFT code (6 atoms): 66 s on 8 vCPUs (AMD EPYC).", "single points of a molecule or a capped cluster in HSE06-D3(BJ), ωB97M-V, r²SCAN+rVV10, in a triple-zeta basis, in our DFT code, 5 runs (6 to 19 atoms): 3 to 20 s each on 8 vCPUs (AMD EPYC).", "CCSD(T) of a molecule or a capped cluster in a triple-zeta basis, with MP2 in a quadruple-zeta one, in our DFT code, 2 runs (6 to 13 atoms): 5 to 191 s each on 8 vCPUs (AMD EPYC).", "CCSD(T) of a molecule or a capped cluster in a triple-zeta basis, with MP2 in a quadruple-zeta one, in our DFT code, 3 runs (19 atoms): 134 to 165 s each on 16 vCPUs (AMD EPYC)."]}